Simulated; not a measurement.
{"series": "A metal's adatom takes a ligand from the terrace and desorbs (the metal and its face: Ru on Ru(10-10); the atoms of that element that it already has: 2; its other ligands, which are O atoms: 0; the atoms of that element on the cell's terrace: 4)", "what_changes": "the element that it takes", "about": "These values are gathered from the members' own records, and the series may have further members that aren't given here. A pair of members is compared in the methods that have both. The methods disagree on it if two put it in opposite orders, each by more than any stated margin, and it's otherwise too close to tell if one is within that margin. Signs are counted likewise. A percentage is null where the mean size is within the margin. Agreement between methods doesn't show that they're right.", "quantities": [{"quantity": "the barrier to the ligand's uptake, from the lowest earlier minimum, in eV"}, {"quantity": "the reaction energy of the ligand's uptake, to the lowest adsorbed product found, in eV", "methods_and_checks": [{"for": ["O"], "about": "Plane-wave PAW DFT on slabs in the DFT code, with no zero-point terms. A learned potential proposed the structures, r²SCAN+rVV10 converged them, and any other method is a single point on those. This sort of step hasn't been checked against measurements. In a related check of 14 measured bonds of H, O, Cl and I atoms to metals, r²SCAN+rVV10 overbound by a mean 12% (28% in the four with a halogen), where RPBE erred by 5%. RPBE has no dispersion term, so can put a state that dispersion binds, as it does a large adsorbed molecule, far too high. The methods' agreement is therefore also counted without it."}, {"for": ["F", "Cl"], "about": "Plane-wave PAW DFT on slabs in the DFT code, with no zero-point terms. A learned potential proposed the structures, r²SCAN+rVV10 converged them, and any other method is a single point on those. This sort of step hasn't been checked against measurements. In a related check of 14 measured bonds of H, O, Cl and I atoms to metals, r²SCAN+rVV10 overbound by a mean 12% (28% in the four with a halogen), where RPBE erred by 5%. The methods' agreement is therefore also counted without them."}], "agreement": {"margin": 0.03, "rev-vdW-DF2 against r²SCAN+rVV10": {"on_each_pair's_order": {"agree": 2, "disagree": 0, "too_close_to_tell": 1}, "mean_difference": -0.0367, "mean_absolute_difference_as_percent_of_the_mean_size": 19.4}, "RPBE against r²SCAN+rVV10": {"on_each_pair's_order": {"agree": 2, "disagree": 1}, "mean_difference": -0.107, "mean_absolute_difference_as_percent_of_the_mean_size": 50.7}}}, {"quantity": "the desorption energy of the lowest adsorbed product found, in eV", "methods_and_checks": [{"for": ["O"], "about": "Plane-wave PAW DFT on slabs in the DFT code, with no zero-point terms. A learned potential proposed the structures, r²SCAN+rVV10 converged them, and any other method is a single point on those. This sort of step hasn't been checked against measurements. In a related check of 14 measured bonds of H, O, Cl and I atoms to metals, r²SCAN+rVV10 overbound by a mean 12% (28% in the four with a halogen), where RPBE erred by 5%. RPBE has no dispersion term, so can put a state that dispersion binds, as it does a large adsorbed molecule, far too high. The methods' agreement is therefore also counted without it."}, {"for": ["F", "Cl"], "about": "Plane-wave PAW DFT on slabs in the DFT code, with no zero-point terms. A learned potential proposed the structures, r²SCAN+rVV10 converged them, and any other method is a single point on those. This sort of step hasn't been checked against measurements. In a related check of 14 measured bonds of H, O, Cl and I atoms to metals, r²SCAN+rVV10 overbound by a mean 12% (28% in the four with a halogen), where RPBE erred by 5%. The methods' agreement is therefore also counted without them."}], "agreement": {"margin": 0.03, "all methods but RPBE": {"on_each_pair's_order": {"agree": 2, "disagree": 0, "too_close_to_tell": 1}}, "all methods": {"on_each_pair's_order": {"agree": 2, "disagree": 0, "too_close_to_tell": 1}}, "rev-vdW-DF2 against r²SCAN+rVV10": {"on_each_pair's_order": {"agree": 2, "disagree": 0, "too_close_to_tell": 1}, "mean_difference": -0.213, "mean_absolute_difference_as_percent_of_the_mean_size": 4.1}, "RPBE against r²SCAN+rVV10": {"on_each_pair's_order": {"agree": 3, "disagree": 0}, "mean_difference": -2.01, "mean_absolute_difference_as_percent_of_the_mean_size": 34.4}}}, {"quantity": "the reaction energy, to the product in the gas, in eV", "methods_and_checks": [{"for": ["O"], "about": "Plane-wave PAW DFT on slabs in the DFT code, with no zero-point terms. A learned potential proposed the structures, r²SCAN+rVV10 converged them, and any other method is a single point on those. This sort of step hasn't been checked against measurements. In a related check of 14 measured bonds of H, O, Cl and I atoms to metals, r²SCAN+rVV10 overbound by a mean 12% (28% in the four with a halogen), where RPBE erred by 5%. RPBE has no dispersion term, so can put a state that dispersion binds, as it does a large adsorbed molecule, far too high. The methods' agreement is therefore also counted without it."}, {"for": ["F", "Cl"], "about": "Plane-wave PAW DFT on slabs in the DFT code, with no zero-point terms. A learned potential proposed the structures, r²SCAN+rVV10 converged them, and any other method is a single point on those. This sort of step hasn't been checked against measurements. In a related check of 14 measured bonds of H, O, Cl and I atoms to metals, r²SCAN+rVV10 overbound by a mean 12% (28% in the four with a halogen), where RPBE erred by 5%. The methods' agreement is therefore also counted without them."}], "agreement": {"margin": 0.03, "all methods but RPBE": {"on_each_pair's_order": {"agree": 3, "disagree": 0}}, "all methods": {"on_each_pair's_order": {"agree": 3, "disagree": 0}}, "rev-vdW-DF2 against r²SCAN+rVV10": {"on_each_pair's_order": {"agree": 3, "disagree": 0}, "mean_difference": -0.253, "mean_absolute_difference_as_percent_of_the_mean_size": 4.8}, "RPBE against r²SCAN+rVV10": {"on_each_pair's_order": {"agree": 3, "disagree": 0}, "mean_difference": -2.11, "mean_absolute_difference_as_percent_of_the_mean_size": 34.9}}}]}